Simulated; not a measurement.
{"formula": "CeAg2Ge2", "space_group": "I4/mmm", "property": "Raman spectrum", "method": {"name": "harmonic modes at Γ, from force constants by displacements in r²SCAN", "program": "The DFT code, with our own scripts for the modes and their symmetries", "known_error": "In our tests on 8 metals, half of 23 measured Raman lines were met within 2.1%, but three were 13 to 15% off."}, "notes": ["Only a few kinds of bond are examined in naming a mode's motion, so it may also stretch others.", "The lines' areas aren't calculated.", "Scattering by magnons is left out.", "The k-points can move a metal's low modes far: in our tests a denser mesh raised one by half in one metal, and made a large imaginary one real in another.", "The remaining notes are on the crystal's structure and ground state.", "r²SCAN leaves the 4f electron of trivalent Ce at the Fermi level, which can make an insulator a metal. A partly filled 4f shell has several states in r²SCAN, and a calculation can end in one that is up to 0.1 eV per atom above the lowest.", "r²SCAN can give a metal moments that are too large, or that the real one lacks, and can choose the wrong order."], "caution": "Some of these results are doubtful; see the notes after them.", "values": {"lines_allowed_by_symmetry": 4, "strongest_line_cm-1": null, "strongest_line_percent_of_area": null, "strongest_line_efficiency_1e-9_per_cm_per_sr": null, "total_efficiency_1e-9_per_cm_per_sr": null, "lines": [{"frequency_cm-1": 52, "symmetry": "Eg", "kinetic_energy_and_motion": "Ag 50%, Ge 50%"}, {"frequency_cm-1": 92, "symmetry": "B1g", "kinetic_energy_and_motion": "Ag 100%"}, {"frequency_cm-1": 164, "symmetry": "Eg", "kinetic_energy_and_motion": "Ge 50%, Ag 50%"}, {"frequency_cm-1": 256, "symmetry": "A1g", "kinetic_energy_and_motion": "Ge 100%; stretches Ge–Ge"}], "optical_modes_by_where_symmetry_allows_them": {"Raman": "A1g + B1g + 2Eg", "infrared": "2A2u + 2Eu"}}, "structure": {"cell": {"a": 4.308, "c": 11.046}, "sites": [["Ce", "2a", 0, 0, 0], ["Ag", "4d", 0, 0.5, 0.25], ["Ge", "4e", 0, 0, 0.3897]], "relaxed_in": "r²SCAN", "starting_structure": "a measured one from the Crystallography Open Database"}, "ground_state": {"method": "r²SCAN", "program": "dft", "energy_above_hull_meV_per_atom": 0, "magnetic_order": "ferromagnetic", "kind_of_order_is_decided_in_this_method": false}, "notes_on_the_results": {"notes": ["In r²SCAN the crystal has no gap, so any laser would be in resonance.", "Its stability wasn't tested further by a spectrum from frozen waves.", "The remaining notes are on the crystal's structure and ground state.", "The magnetic order is undecided, since the lowest states are too close to rank with confidence.", "The magnetic order is in doubt, since the runs that ranked the orders may have filled the orbitals differently.", "An earlier run with moments ended about 35 meV per atom below the ground state that is given, in a state of the electrons that the final runs didn't find again. So the crystal's energy is probably too high by about that, and the differences between its magnetic orders are in doubt."]}, "run_times": {"this_property": ["r²SCAN finite-difference Γ-point phonons with their ground state (5 atoms, 864 k-points, spin-polarised): 5.1 min on 16 vCPUs (Intel Xeon)."]}}